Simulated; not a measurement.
{"formula": "Zn4Be3Si3O12S", "space_group": "P-43n", "property": "electronic permittivity and Born charges", "method": {"name": "HSE06 perturbation theory, with the ions held, on the structure from r²SCAN", "program": "dft", "known_error": "In our tests of HSE06 on 19 crystals without moments, the electronic permittivity was typically 2% from the measured one, and at worst 35% too low."}, "notes": ["The indices and the reflectance, at normal incidence, hold well below the gap and above the vibrations, and the polarisability is by Clausius and Mossotti's relation.", "Tensors have x along a and y in the plane of a and b, and a Born tensor is that of the atom at its site's listed position, with a row for each direction of the field.", "The structure's stability wasn't tested in HSE06.", "The remaining notes are on the crystal's structure and ground state.", "The gap in r²SCAN is typically 20 to 30% too narrow, by our tests."], "structure": {"cell": {"a": 8.102}, "sites": [["Zn", "8e", 0.1657, 0.1657, 0.1657], ["Be", "6c", 0.25, 0.5, 0], ["Si", "6d", 0.25, 0, 0.5], ["O", "24i", 0.0941, 0.3622, 0.6378], ["S", "2a", 0, 0, 0]], "relaxed_in": "r²SCAN", "starting_structure": "a calculated one from the Materials Project"}, "values": {"electronic_permittivity": 2.96, "refractive_index": 1.72, "principal_refractive_indices": [1.721, 1.721, 1.721], "birefringence": 0.0, "reflectance_below_the_gap": 0.07, "electronic_polarisability_Å3_per_formula_unit": 25.1, "electronic_permittivity_tensor": [[2.96, 0, 0], [0, 2.96, 0], [0, 0, 2.96]], "born_charges_e": [{"site": "Zn", "mean": 2.08, "tensor": [[2.08, 0.09, 0.17], [0.17, 2.08, 0.09], [0.09, 0.17, 2.08]]}, {"site": "Be", "mean": 1.92, "tensor": [[2.01, 0, 0], [0, 1.88, -0.03], [0, 0.03, 1.88]]}, {"site": "Si", "mean": 3.16, "tensor": [[3.14, 0, 0], [0, 3.17, 0.29], [0, -0.29, 3.17]]}, {"site": "O", "mean": -1.85, "tensor": [[-2.09, 0.22, 0.07], [0.09, -1.77, -0.52], [0.06, -0.52, -1.7]]}, {"site": "S", "mean": -1.33}]}, "ground_state": {"method": "r²SCAN", "program": "dft", "energy_above_hull_meV_per_atom": 0, "magnetic_order": "none"}, "run_times": {"this_property": ["HSE06 single point (46 atoms, 4 k-points): 8 s on 16 vCPUs (AMD EPYC).", "HSE06 DFPT permittivity and Born charges with their ground state (46 atoms, 4 k-points, further k-points of its own for the field's response): 68 s on 16 vCPUs (AMD EPYC).", "Together these used 20 vCPU-minutes."]}}